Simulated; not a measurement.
{"formula": "Zr4CoGe", "space_group": "P4/mcc", "property": "relaxed structure and formation energy", "method": {"name": "r²SCAN", "program": "dft", "known_error": "On magnetic metals in our tests, it missed measured formation enthalpies by 0.08 eV per atom and volumes by 2% on average. Its competing phases and elements may have used any of our builds. Put on one zero, their energies agreed within 0.13 meV per atom in nine of ten, but about one magnetic run in fifty ended in another state."}, "notes": ["A learned potential took the relaxation's first steps, and DFT finished it. No distortion of lower symmetry was looked for, except any that an order of spins or orbitals brings, so the crystal may be unstable against one.", "The hull is built from a list of measured and predicted phases of these elements, in the same method. Most of those were relaxed by a learned potential and then loosely by DFT, which in a few left the potential's cell as it was.", "In our tests the cohesive energies of 22 transition metals missed by 0.4 eV per atom on average, and a compound carries its elements' errors in proportion.", "The states at the Fermi level are averaged over about 0.1 eV.", "The formation energy is relative to ω-Zr (lower in r²SCAN than its usual form), ferromagnetic fcc Co (lower in r²SCAN than its usual form) and diamond Ge.", "Our list of phases has no other structure of this formula, so none was compared.", "r²SCAN puts the magnetic metals Cr, Fe and Co too low in energy beside many of their compounds, so one that has been made can seem unstable, most of all where that element is among its competing phases. In our tests, the formation energies of CoSb, Co₂P, Zr₂Co, HfCo₂, FeGe, FeSi and Cr₃Si lay about 0.1 to 0.2 eV per atom above measured ones, but those of Pt's alloys with Cr or Fe (CrPt₃, FePt, FePt₃ and Fe₃Pt) lay about as far below."], "caution": "Some of these results are doubtful; see the notes after them.", "values": {"formation_energy_eV_per_atom": -0.437, "energy_above_hull_meV_per_atom": 73, "cohesive_energy_eV_per_atom": 5.66, "band_gap_eV": 0.0, "states_at_fermi_level_per_eV_per_atom": 0.92, "unenhanced_sommerfeld_coefficient_mJ_per_K2_per_mol_of_atoms": 2.18, "density_g_per_cm3": 7.11, "volume_Å3_per_atom": 19.33, "magnetic_order": "ferrimagnetic", "kind_of_order_is_decided_in_this_method": false, "net_moment_μB_per_formula_unit": 0.05, "dimensions_of_bonding": 3, "is_polar": false, "nearest_neighbours_Å": {"Zr–Co": 2.72, "Ge–Ge": 2.73}, "neighbours": {"Zr": "2 Co at 2.72 Å, 2 Ge at 2.88 Å and 11 Zr at 3.01 to 3.58 Å", "Co": "8 Zr at 2.72 Å and 2 Co at 2.73 Å", "Ge": "2 Ge at 2.73 Å and 8 Zr at 2.88 Å"}, "lowest_mixture_of_other_formulas": [{"formula": "Zr2Ge", "space_group": "I4/mcm", "share_of_atoms": 0.5, "formation_energy_eV_per_atom": -0.806, "structure_is_by_analogy": true}, {"formula": "ZrCo", "space_group": "Pm-3m", "share_of_atoms": 0.333, "formation_energy_eV_per_atom": -0.318, "structure_is_from": "the Materials Project"}, {"formula": "Zr", "share_of_atoms": 0.167}], "energy_above_that_mixture_meV_per_atom": 73}, "structure": {"cell": {"a": 6.521, "c": 5.457}, "sites": [["Zr", "8m", 0.1523, 0.3265, 0], ["Co", "2a", 0, 0, 0.25], ["Ge", "2c", 0.5, 0.5, 0.25]], "relaxed_in": "r²SCAN", "before_relaxation": {"source": "a calculated one, made by putting other elements into a structure from the Materials Project or the Crystallography Open Database and relaxing it with the learned potential PET-OMat", "space_group": "P4/mcc", "cell": {"a": 6.552, "c": 5.398}, "sites": [["Zr", "8m", 0.1526, 0.3271, 0], ["Co", "2a", 0, 0, 0.25], ["Ge", "2c", 0.5, 0.5, 0.25]]}}, "notes_on_the_results": {"notes": ["The relaxed crystal is itself among the listed phases, one from Alexandria.", "The magnetic order is undecided, since the lowest states are too close to rank with confidence. DFT often gives a metal weak moments that the real one lacks, so this one's may not be real."]}, "run_times": {"relaxation_and_ground_state": ["The learned potential PET-OMat, first guess at the structure, which DFT may not use (12 atoms): 5 s on 4 vCPUs (Intel Xeon).", "r²SCAN single point, 7 runs (12 atoms): from 13 s (180 k-points, light settings) to 39 s (256 k-points, spin-polarised, light settings) on 4 vCPUs (AMD EPYC), summing to 3.3 min.", "r²SCAN single point, 11 runs (spin-polarised): from 20 s (12 atoms, 384 k-points) to 2.6 min (24 atoms, 192 k-points) on 16 vCPUs (AMD EPYC), summing to 9.6 min.", "r²SCAN relaxation, 5 runs: from 8 s (12 atoms, 160 k-points, 5 steps) to 83 s (24 atoms, 80 k-points, spin-polarised, 8 steps) on 16 vCPUs (AMD EPYC), summing to 3.9 min.", "r²SCAN single point (12 atoms, 180 k-points, spin-polarised, light settings): 3.2 min on 4 vCPUs (AMD EPYC).", "r²SCAN single point with band energies (12 atoms, 384 k-points, bands at 100 k-points, spin-polarised): 46 s on 16 vCPUs (AMD EPYC).", "Together these used 4.2 vCPU-hours."]}}